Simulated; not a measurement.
{"formula": "NiTa2Te2O10", "space_group": "P-1", "property": "phonon spectrum", "method": {"name": "harmonic phonons by finite displacements in r²SCAN+U", "program": "The DFT code for the forces and phonopy 4.13 for the dynamical matrices, with our own scripts for the force constants, their interpolation and the sums", "known_error": "In our tests of r²SCAN on magnetic insulators, mostly with a U, the highest optical frequency at Γ, without any longitudinal shift, was typically 1% from the measured one and at worst 35% (17 crystals), and the entropy, which lacks the spins' part, up to 22% too low (4). Those tests had phonopy's usual interpolation, and not this one, which hasn't been tested against measurement. It's least sure for the softest sound waves, which it can make too stiff or too soft, and so for the displacements, above all in layers, chains or molecules."}, "notes": ["The force constants are from frozen waves at 8 distinct wavevectors, on a superlattice that is at least 9 Å across.", "The LO–TO splitting is from Born charges and ε∞ found by perturbation theory with PBEsol+U, on the crystal as relaxed in PBEsol+U, with a U of 6.2 eV on Ni, so the longitudinal modes and the highest frequency are less sure than the rest.", "The optical frequencies at Γ are without the shift of the longitudinal modes.", "On a superlattice under 10 Å across the displacements may be off by 5% or more, since it has few of the long waves on which they rest.", "The sums over the modes are given whether or not the crystal survives to each temperature, and leave out anharmonicity, thermal expansion and the spins' part.", "An instability between the calculated wavevectors could be missed, as could a weak one to a uniform strain.", "The Debye temperature is that of a Debye spectrum with the same mean frequency, and can lie far from the usual one, which rests on the sound waves.", "Wavevectors q are in the reciprocal axes of the conventional cell.", "The values leave out spin–orbit coupling.", "The remaining notes are on the crystal's structure and ground state.", "In our tests on oxides of divalent Mn or Ni, the gap in r²SCAN with a U was mostly too narrow, by up to 1.8 eV.", "r²SCAN+U can choose the wrong magnetic order, or give one to a crystal that really has none."], "structure": {"cell": {"a": 4.971, "b": 6.533, "c": 6.574, "alpha": 83.94, "beta": 71.57, "gamma": 68.77}, "sites": [["Ni", "1a", 0, 0, 0], ["Ta", "2i", 0.3518, 0.3853, 0.871], ["Te", "2i", 0.2727, 0.2024, 0.4042], ["O", "2i", 0.0161, 0.3009, 0.0343], ["O", "2i", 0.2766, 0.4017, 0.5978], ["O", "2i", 0.3068, 0.9679, 0.6686], ["O", "2i", 0.3261, 0.8723, 0.1617], ["O", "2i", 0.3993, 0.4135, 0.1776]], "relaxed_in": "r²SCAN+U (U = 2.4 eV on Ni)", "starting_structure": "a calculated one from the Open Quantum Materials Database"}, "values": {"has_imaginary_modes": false, "highest_frequency_cm-1": 877, "optical_frequencies_at_gamma_cm-1": [87, 109, 113, 131, 142, 155, 166, 167, 170, 191, 218, 227, 232, 238, 243, 250, 252, 267, 290, 316, 319, 320, 345, 348, 397, 411, 416, 440, 468, 470, 485, 519, 530, 619, 622, 659, 678, 683, 723, 750, 817, 845], "highest_longitudinal_frequency_at_gamma_cm-1": 877, "frequencies_at_zone_boundary_cm-1": {"q = (0, 0, 1/2)": [47, 64, 69, 92, 97, 123, 130, 144, 158, 163, 167, 180, 184, 203, 217, 230, 244, 250, 263, 267, 283, 297, 312, 319, 324, 361, 385, 397, 430, 430, 453, 482, 486, 514, 521, 562, 595, 655, 678, 683, 705, 731, 779, 831, 852], "q = (0, 1/2, 0)": [51, 65, 70, 93, 99, 117, 118, 145, 154, 157, 166, 180, 199, 204, 219, 222, 226, 230, 265, 275, 282, 292, 304, 306, 331, 366, 381, 415, 416, 429, 436, 465, 485, 503, 516, 589, 608, 656, 662, 689, 701, 718, 764, 845, 854], "q = (1/2, 1/2, 0)": [57, 74, 79, 81, 115, 127, 130, 134, 135, 164, 172, 198, 204, 206, 211, 217, 229, 232, 245, 280, 281, 287, 303, 331, 350, 378, 380, 397, 401, 401, 431, 453, 474, 509, 524, 591, 599, 651, 670, 673, 695, 713, 784, 831, 833], "q = (1/2, 0, 0)": [59, 78, 78, 100, 103, 113, 133, 142, 149, 156, 170, 201, 206, 215, 217, 222, 230, 239, 247, 247, 290, 301, 306, 312, 334, 351, 367, 397, 417, 423, 465, 471, 480, 502, 530, 533, 603, 650, 655, 685, 697, 705, 792, 834, 842], "q = (0, 1/2, 1/2)": [67, 84, 90, 96, 103, 104, 121, 138, 144, 151, 179, 179, 195, 212, 216, 226, 238, 244, 244, 250, 272, 297, 313, 316, 338, 342, 365, 403, 425, 425, 450, 468, 501, 513, 521, 566, 633, 646, 669, 684, 701, 716, 779, 821, 866], "q = (1/2, 1/2, 1/2)": [74, 87, 89, 98, 111, 124, 125, 137, 152, 157, 170, 186, 189, 214, 215, 217, 230, 232, 242, 266, 281, 294, 316, 329, 343, 354, 355, 389, 423, 435, 436, 474, 481, 521, 525, 554, 601, 650, 666, 683, 725, 728, 774, 821, 843], "q = (1/2, 0, 1/2)": [82, 87, 90, 100, 102, 118, 133, 148, 160, 163, 176, 187, 188, 196, 211, 225, 232, 234, 250, 275, 285, 301, 305, 322, 342, 356, 357, 392, 443, 448, 460, 462, 497, 515, 526, 558, 587, 627, 660, 675, 694, 736, 793, 833, 844]}, "dispersion_cm-1": {"(ζ, 0, 0)": {"ζ = 0": [0, 0, 0, 87, 109, 113, 131, 144, 155, 167, 167, 173, 191, 218, 227, 232, 238, 243, 252, 262, 290, 292, 316, 319, 342, 345, 348, 397, 416, 435, 468, 470, 474, 485, 519, 530, 619, 659, 671, 678, 685, 723, 798, 827, 845], "ζ = 1/4*": [40, 53, 76, 91, 107, 116, 135, 138, 141, 164, 173, 181, 197, 216, 221, 230, 233, 242, 245, 258, 291, 298, 312, 318, 340, 351, 362, 385, 421, 427, 467, 471, 476, 494, 522, 535, 610, 654, 659, 678, 696, 716, 795, 830, 845], "ζ = 1/2": [59, 78, 78, 100, 103, 113, 133, 142, 149, 156, 170, 201, 206, 215, 217, 222, 230, 239, 247, 247, 290, 301, 306, 312, 334, 351, 367, 397, 417, 423, 465, 471, 480, 502, 530, 533, 603, 650, 655, 685, 697, 705, 792, 834, 842]}, "(0, ζ, 0)": {"ζ = 0": [0, 0, 0, 87, 113, 121, 131, 146, 155, 167, 167, 173, 191, 218, 229, 232, 238, 248, 251, 265, 275, 290, 316, 319, 333, 345, 359, 397, 416, 417, 459, 470, 481, 485, 519, 596, 619, 659, 660, 678, 705, 723, 759, 845, 856], "ζ = 1/4*": [34, 41, 59, 85, 112, 116, 126, 145, 153, 158, 171, 177, 198, 205, 223, 227, 232, 241, 259, 274, 278, 292, 300, 315, 334, 358, 383, 390, 416, 422, 449, 473, 479, 494, 517, 593, 614, 655, 663, 683, 704, 721, 761, 845, 856], "ζ = 1/2": [51, 65, 70, 93, 99, 117, 118, 145, 154, 157, 166, 180, 199, 204, 219, 222, 226, 230, 265, 275, 282, 292, 304, 306, 331, 366, 381, 415, 416, 429, 436, 465, 485, 503, 516, 589, 608, 656, 662, 689, 701, 718, 764, 845, 854]}, "(0, 0, ζ)": {"ζ = 0": [0, 0, 0, 87, 112, 113, 137, 144, 155, 167, 169, 191, 191, 218, 230, 232, 238, 248, 251, 261, 290, 299, 316, 319, 343, 345, 373, 405, 416, 431, 443, 470, 485, 517, 519, 539, 619, 659, 678, 682, 692, 723, 769, 845, 846], "ζ = 1/4*": [30, 37, 63, 93, 98, 116, 137, 142, 157, 162, 173, 179, 201, 204, 220, 229, 244, 249, 258, 266, 281, 300, 313, 318, 335, 352, 384, 398, 428, 430, 446, 474, 487, 512, 522, 550, 607, 656, 678, 685, 697, 727, 773, 838, 850], "ζ = 1/2": [47, 64, 69, 92, 97, 123, 130, 144, 158, 163, 167, 180, 184, 203, 217, 230, 244, 250, 263, 267, 283, 297, 312, 319, 324, 361, 385, 397, 430, 430, 453, 482, 486, 514, 521, 562, 595, 655, 678, 683, 705, 731, 779, 831, 852]}}, "density_of_states": {"bin_width_cm-1": 50, "percent_of_modes": [1, 8, 10, 10, 12, 8, 7, 6, 6, 6, 5, 2, 3, 6, 4, 2, 4, 1]}, "mean_frequency_cm-1": 362, "mean_frequency_by_element_cm-1": {"Ni": 198, "Ta": 181, "Te": 182, "O": 451}, "debye_temperature_of_the_mean_frequency_K": 695, "widest_gap_cm-1": 14, "branch_groups": [{"branches": 42, "range_cm-1": [0, 736], "kinetic_energy_percent": {"O": 65, "Te": 14, "Ta": 14}}, {"branches": 3, "range_cm-1": [750, 877], "kinetic_energy_percent": {"O": 96}}], "zero_point_energy_meV_per_atom": 67.3, "vibrational_free_energy_meV_per_atom": {"50 K": 67, "100 K": 65, "200 K": 56, "298 K": 39, "600 K": -49, "1000 K": -221}, "vibrational_entropy_J_per_K_mol_atoms": {"50 K": 1.5, "100 K": 5.2, "200 K": 13.3, "298 K": 20.1, "600 K": 35.0, "1000 K": 47.1}, "isochoric_heat_capacity_J_per_K_mol_atoms": {"50 K": 3.1, "100 K": 8.2, "200 K": 15.1, "298 K": 18.9, "600 K": 23.0, "1000 K": 24.2}, "isochoric_specific_heat_at_298_K_J_per_g_K": 0.34, "mean_on_site_force_constant_N_per_m": {"Ni": 156, "Ta": 561, "Te": 386, "O": 231}, "rms_displacement_along_one_axis_at_298_K_Å": {"Ni": 0.075, "Ta": 0.062, "Te": 0.071, "O": 0.084}, "rms_displacement_along_one_axis_at_0_K_Å": {"Ni": 0.041, "Ta": 0.028, "Te": 0.032, "O": 0.056}, "rms_displacement_by_axis_at_298_K_Å": {"Ni": {"a": 0.072, "b": 0.064, "c": 0.082}, "Ta": {"a": 0.061, "b": 0.061, "c": 0.063}, "Te": {"a": 0.069, "b": 0.075, "c": 0.07}, "O": {"a": 0.086, "b": 0.084, "c": 0.085}}}, "ground_state": {"method": "r²SCAN+U", "program": "dft", "energy_above_hull_meV_per_atom": 24, "magnetic_order": "antiferromagnetic"}, "notes_on_the_results": {"notes": ["For the interpolation, each force constant, apart from the dipoles' part, which is summed by Ewald's method, is shared among its pair's periodic images, with weights that fall as the seventh power of their distance, and the shares are then adjusted to meet Born and Huang's conditions of rotational invariance and zero stress. That leaves the modes at the superlattice's own wavevectors as they were calculated.", "The zone's boundary is listed only where a wave doubles the cell. The softest mode there has 57% of its kinetic energy on Ta, 18% on O and 17% on Te, and moves the atoms mostly along a.", "The forces are those of its calculated antiferromagnetic order at 0 K.", "The dispersion's lines are in the reciprocal axes of the conventional cell, and run from Γ up to the wave that doubles the primitive cell. A point with * is interpolated, which is least sure for the lowest branches, and can make a real mode imaginary, or an imaginary one real. At ζ = 0 the longitudinal modes have their shift for that direction. On a superlattice under 10 Å across, a low mode with * can be off by half or more, as one was in our test of HfVGe."]}, "run_times": {"this_property": ["r²SCAN+U single point, 217 runs (spin-polarised): from 14 s (30 atoms, 48 k-points) to 3.9 min (60 atoms, 24 k-points) on 16 vCPUs, summing to 4.5 h.", "PBEsol+U single point, 2 runs (30 atoms, spin-polarised): 12 s (24 k-points) and 42 s (108 k-points) on 16 vCPUs (Intel Xeon).", "PBEsol+U relaxation (30 atoms, 24 k-points, spin-polarised, 9 steps): 23 s on 16 vCPUs (Intel Xeon).", "PBEsol+U single point with band energies, 2 runs (30 atoms, 108 k-points, spin-polarised): 44 s (bands at 52 k-points) and 75 s (bands at 102 k-points) on 16 vCPUs (Intel Xeon).", "PBEsol+U DFPT permittivity and Born charges with their ground state (30 atoms, 36 k-points, further k-points of its own for the field's response, spin-polarised): 4.2 min on 16 vCPUs (Intel Xeon).", "phonopy, phonon spectrum and thermal properties from given force constants (15 atoms): 22 s on 4 vCPUs (Intel Xeon).", "phonopy, phonon spectrum and thermal properties from given force constants (15 atoms): 70 s on 1 vCPU (Intel Xeon).", "phonopy, phonon density of states from given force constants (15 atoms): 28 s on 1 vCPU (Intel Xeon).", "phonopy, phonon dispersion from given force constants (15 atoms): 1 s on 1 vCPU (Intel Xeon).", "Together these used 75 vCPU-hours."]}}